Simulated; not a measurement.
{"formula": "KLiY2O4", "space_group": "Cmcm", "property": "spin–orbit splittings at the band edges", "method": {"name": "r²SCAN with spin–orbit coupling", "program": "dft", "known_error": "In our tests on 11 semiconductors with no atom heavier than tellurium, r²SCAN's split-off energies were typically 5% under the measured ones (in Carrier and Wei, arXiv:cond-mat/0403409), while its gaps are usually too narrow, and its spin splittings have had only one test against measurement (Sakano et al., arXiv:1205.3005)."}, "notes": ["The bands, and so the gap, were made self-consistent with spin–orbit coupling, with no atom moved.", "The crystal has an inversion, which with time reversal keeps every level twofold, so no band's spins are split.", "Coordinates of k are in the reciprocal axes of the conventional cell.", "The remaining notes are on the crystal's structure and ground state.", "The gap in r²SCAN is typically 20 to 30% too narrow, by our tests."], "values": {"r²SCAN_gap_without_the_coupling_eV": 4.16, "r²SCAN_gap_with_the_coupling_eV": 4.16, "valence_top_at": "near k = (0, 1, 0.33)", "conduction_bottom_at": "zone-boundary point k = (0, 1, 0)", "valence_spin_splitting_meV": 0, "valence_spin_splitting_coefficient_α_eV_Å": 0, "conduction_spin_splitting_meV": 0, "conduction_spin_splitting_coefficient_α_eV_Å": 0}, "structure": {"cell": {"a": 3.431, "b": 11.446, "c": 11.528}, "sites": [["K", "4c", 0, 0.0995, 0.25], ["Li", "4c", 0, 0.8203, 0.25], ["Y", "8f", 0, 0.3661, 0.0591], ["O", "4a", 0, 0, 0], ["O", "4c", 0, 0.4054, 0.25], ["O", "8f", 0, 0.2529, 0.6024]], "relaxed_in": "r²SCAN", "starting_structure": "a calculated one from the Alexandria database"}, "ground_state": {"method": "r²SCAN", "program": "dft", "energy_above_hull_meV_per_atom": 3, "magnetic_order": "none"}, "notes_on_the_results": {"notes": ["Without the coupling, neither edge is a threefold level that lies clear of the other bands, so no split-off energy is given."]}, "run_times": {"this_property": ["r²SCAN+SOC single point with band energies (16 atoms, 48 k-points, with a search for the band edges over many further k-points): 18 s on 16 vCPUs (Intel Xeon)."]}}